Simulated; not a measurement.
{"formula": "Co2GeO4", "space_group": "R-3m", "property": "surface energy and band edges", "of": {"face": "(1 0 -1 1)", "terminations": ["half a plane of O, with 3 Co at 1.22 Å beneath it as cut", "half a plane of O, with Ge at 0.59 Å beneath it as cut"]}, "method": {"name": "r²SCAN+U (U = 2.3 eV on Co) on a slab", "program": "dft"}, "notes": ["Those differ slightly, which adds to the error of any difference between the runs, and can by itself fail a check.", "The cut leaves half of one plane on each side, and a face that ends in a whole plane can have very different values.", "The cut breaks 16.6 Co–O (2.09 to 2.12 Å) and 6.6 Ge–O (1.78 Å) bonds per nm², for the two new faces together.", "The slab's two sides differ, so its energy and stress are their means, and any pair of numbers is in the order of the terminations.", "With a U, the d or f electrons at a face may have several states, and no other was sought.", "The slab is bare and stoichiometric. A learned potential (PET-OMat) chose its cut.", "The remaining notes are on the crystal's structure and ground state.", "In our tests on oxides, the gap in r²SCAN with a U missed measured ones by 0.5 eV on average, and was about as often too wide as too narrow.", "r²SCAN+U can choose the wrong magnetic order, or give one to a crystal that really has none.", "With a U, an order of the d orbitals can distort a crystal far more than it really does."], "caution": "Some of these results are doubtful; see the notes after them.", "structure": {"cell": {"a": 5.897, "c": 14.423}, "sites": [["Co", "3a", 0, 0, 0], ["Co", "9d", 0.5, 0, 0.5], ["Ge", "6c", 0, 0, 0.3756], ["O", "6c", 0, 0, 0.2525], ["O", "18h", 0.1645, 0.8355, 0.5833]], "relaxed_in": "r²SCAN+U (U = 2.3 eV on Co)", "starting_structure": "a calculated one from the Materials Project", "slab": {"atoms": 84, "thickness_A": 28.8, "surface_cell": {"a": 5.89, "b": 5.9, "gamma": 60.0}}}, "values": {"mean_surface_energy_J_per_m2": null, "ionisation_energy_eV": null, "electron_affinity_eV": null}, "ground_state": {"method": "r²SCAN+U", "program": "dft", "energy_above_hull_meV_per_atom": 0, "magnetic_order": "antiferromagnetic"}, "notes_on_the_results": {"notes": ["As cut, the slab has an electric field inside, from a polar cut or from charge that passes between its sides, and it wasn't relaxed. Another termination of this face needn't have one. Such a field tilts a slab's levels, and makes its energy depend on its thickness. So its figures are unreliable, and none is given as a value.", "The remaining notes are on the crystal's structure and ground state.", "The crystal's structure is within 0.1 Å of space group Fd-3m.", "The crystal's relaxation began in space group Fd-3m with 14 atoms in the primitive cell, and didn't keep that symmetry."], "on_the_method": {"known_error": "None applies, since it gives no value."}}, "run_times": {"this_property": ["The learned potential PET-OMat, first guess at the structure, which DFT may not use (28 atoms): 11 s on 4 vCPUs (AMD EPYC).", "The learned potential PET-OMat, screening and relaxations of candidate slabs, 5 runs: from 14 s (at most 96 atoms) to 2.9 min (at most 194 atoms, 2 faces) on 16 vCPUs, summing to 9.4 min.", "r²SCAN+U single point, 18 runs (spin-polarised): from 20 s (28 atoms, 36 k-points) to 11 min (84 atoms, 16 k-points, cell with vacuum) on 16 vCPUs (AMD EPYC), summing to 79 min.", "r²SCAN+U single point, 3 runs (spin-polarised, cell with vacuum): from 17 min (84 atoms, 100 k-points) to 62 min (140 atoms, 50 k-points) on 32 vCPUs, summing to 2.0 h.", "r²SCAN+U relaxation in a fixed cell, 8 runs (spin-polarised): from 57 s (28 atoms, 36 k-points, 5 steps) to 17 min (168 atoms, 4 k-points, cell with vacuum, 6 steps) on 16 vCPUs (AMD EPYC), summing to 70 min.", "r²SCAN+U single point with band energies, 3 runs (spin-polarised, cell with vacuum): from 11 min (168 atoms, 4 k-points, bands at 14 k-points) to 18 min (140 atoms, 15 k-points, bands at 22 k-points) on 16 vCPUs (AMD EPYC), summing to 45 min.", "r²SCAN+U single point with band energies (28 atoms, 24 k-points, bands at 1 k-point, spin-polarised): 41 s on 4 vCPUs (AMD EPYC).", "HSE06 single point (28 atoms, 24 k-points, spin-polarised): 80 s on 16 vCPUs (AMD EPYC).", "HSE06 single point, with its SCF unconverged, 6 runs (spin-polarised, cell with vacuum): from 29 min (84 atoms, 6 k-points) to 50 min (112 atoms, 4 k-points) on 32 vCPUs (AMD EPYC), summing to 3.8 h.", "r²SCAN+U relaxation in a fixed cell, with its SCF unconverged (112 atoms, 4 k-points, spin-polarised, cell with vacuum): 31 min on 16 vCPUs (AMD EPYC).", "r²SCAN+U relaxation in a fixed cell (112 atoms, 4 k-points, spin-polarised, cell with vacuum, 8 steps): 5.8 h on 32 vCPUs (Intel Xeon).", "r²SCAN+U single point, with its SCF unconverged, 2 runs (84 atoms, 16 k-points, spin-polarised, cell with vacuum): 2.0 h each on 16 vCPUs (AMD EPYC).", "r²SCAN+U single point, with its SCF unconverged (84 atoms, 16 k-points, spin-polarised, cell with vacuum): 12 h on 32 vCPUs (AMD EPYC).", "Together these used 883 vCPU-hours.", "These runs were for 5 cuts of its faces together."]}}